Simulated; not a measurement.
{"subject": "Diffusion of Te along the coincidence interface of Cu(111) with bcc Ta(110)", "series": ["Solutes and the host's own atoms diffusing along the coincidence interface of Cu(111) with bcc Ta(110), in which the moving element changes", "Diffusion of Te along interfaces of Cu (fcc), in which the liner or cap changes"], "method": "Plane-wave PAW r²SCAN, at a cutoff of 450 eV, with no spin–orbit coupling, zero-point energy, tunnelling or entropy. The periodic cell has 138 sites and one defect, 8.8 Å from its images. Its size is fixed, as are the atoms at its second interface, 14.7 Å away through the Cu and 9.3 Å on the other side. The perfect crystal's cell has 108 sites, and meshes that are about as dense. A learned potential proposed the defect's forms and the hops between them, some of several atoms at once, from 4.5 Å into the Cu, where heights are negative, to 1.0 Å beyond the interface. The guest wasn't tried on the sites of the Ta or inside that, where it may lie lower. An optimiser of ours then relaxed on r²SCAN's forces the forms that might be lowest, and the forms and saddles of the lowest routes, aiming at 0.03 eV/Å, on 5 k-points and with a Gaussian smearing of 0.25 eV. Those runs had no spin. It passed by those of the host's hops that the potential, corrected by the case's DFT results, put about 0.3 eV or more under their route's top. Hops in which atoms pass from site to site in a ring round the cell were left out. Each relaxed hop was traced from end to end, in steps that move no atom by more than about 1 Å, so a short one may have no points but its ends and its top. No frequencies were calculated. Each energy is a single point on 31 k-points, with a search for lower electronic states, extrapolated from a smearing of 0.15 eV. There the program solves a few k-points and interpolates to the rest, and the search's trials take a coarser mesh. The other methods are such single points on r²SCAN's deciding structures, on 31 k-points, scaled to their own volume of Cu: PBEsol (360 eV, lengths × 0.9964) and RPBE (360 eV, lengths × 1.0269). Lengths, charges and moments are r²SCAN's. A route is a chain of hops that carries Te on without end, at least partly along the named direction, and its migration barrier is its highest point over that defect's lowest form. A guest and its vacancy or extra atom travel together, within about half the cell's width, so routes on which they part are left out. Each activation energy counts from the lowest state in its own cell, so where the interface binds the mover it can have a higher one than the crystal and still carry more. An activation energy adds the cost of forming that defect from the lowest state of Te in the same cell, with the host's atoms taken from or given to the perfect crystal.", "known_errors": "In random cases without a gap, a second search, twice as hard and on another potential, changed the easiest direction's value by 0.03 eV on average (2% of the mean value), and by over 0.1 eV in 4 of 32, and the other direction's by 0.02 eV on average (1% of the mean value), and by over 0.1 eV in 3 of 32. In tests, mostly of metals' grain boundaries, a new search in a cell of about twice the area changed the easiest direction's value by 0.15 eV on average (8% of the mean value), and by over 0.1 eV in 7 of 12, and the other direction's by 0.13 eV on average (6% of the mean value), and by over 0.1 eV in 3 of 11. One ordered boundary or interface at 0 K isn't a real one, which is more disordered and has many routes.", "lab_check": "This sort missed its lab check, of activation energies along wires' interfaces. Differences between liners or caps were off by 0.39 eV, or 128% of their measured size. Real liners and caps are often amorphous, and ours are crystals.", "clean_interface": {"method": "r²SCAN", "surface_cells_of_wire_and_partner": [14, 10], "angle_between_their_shortest_lattice_vectors_deg": 10.2, "wire_strain_percent": 0, "partner_principal_strains_percent": [3.1, -2.7], "wire_thickness_A": 14.7, "partner_thickness_A": 9.2, "wire_atoms_in_a_full_layer": 14, "wire_atoms_added_at_the_interface": 0, "wires_outer_layers": [{"atoms": 14, "spacing_from_the_partners_first_layer_A": 2.31}], "pairs_across_the_interface": {"Cu-Ta": {"shortest_A": 2.53, "within_3.62_A": {"pairs_per_nm2": 58.1, "mean_A": 2.99}}}, "work_of_separation_J_m2": 3.49, "work_of_parting_one_layer_within_the_wire_J_m2": 3.08, "found_by": "learned potentials' searches over translations and the number of the wire's atoms, with the lowest forms relaxed in r²SCAN. The orientation and termination were chosen, and the interface was kept sharp."}, "in_the_perfect_crystal": [{"defect": "Te on a site", "searched": {"PET-MAD": {"starts": 5, "forms": 1}, "r²SCAN": {"forms": 1}}, "forms": [{"form": "A", "Te": {"neighbours_A": {"Cu": [2.63, 2.63, 2.63, 2.63, 2.64, 2.64, 2.64, 2.64, 2.64, 2.64, 2.64, 2.64]}, "next_atom_beyond_those_A": 3.61, "Voronoi_volume_A3": 12.9, "from_the_nearest_Cu_site_A": 0.0, "Bader_charge_e": -0.15}, "over_the_lowest_form_eV": {"r²SCAN": 0.0}}], "lowest_form_over_the_lowest_state_of_Te_here_eV": {"r²SCAN": 0.0, "PBEsol": 0.0, "RPBE": 0.0}}, {"defect": "Te in place of Cu, with one Cu vacancy", "searched": {"PET-MAD": {"starts": 20, "forms": 5, "paths": 9}, "r²SCAN": {"forms": 2, "paths": 2, "further_tops_looked_at": 2}}, "forms": [{"form": "A", "Te": {"neighbours_A": {"Cu": [2.57, 2.57, 2.57, 2.57, 2.63, 2.63, 2.71, 2.72, 2.72, 2.72, 2.76]}, "next_atom_beyond_those_A": 3.43, "Voronoi_volume_A3": 14.4, "from_the_nearest_Cu_site_A": 0.22, "Bader_charge_e": -0.14}, "emptiest_Cu_site_before_it_was_emptied": {"neighbours_A": {"Cu": [2.53, 2.53, 2.53, 2.53, 2.53, 2.53, 2.53, 2.53, 2.53, 2.53, 2.53, 2.53]}, "next_atom_beyond_those_A": 3.58, "Voronoi_volume_A3": 11.4}, "nearest_atom_to_that_site_now_A": 2.31, "Te_to_that_A": 2.31, "over_the_lowest_form_eV": {"r²SCAN": 0.0}}, {"form": "B", "Te": {"neighbours_A": {"Cu": [2.62, 2.63, 2.63, 2.63, 2.63, 2.64, 2.64, 2.65, 2.65, 2.65, 2.65, 2.65]}, "next_atom_beyond_those_A": 3.59, "Voronoi_volume_A3": 13.0, "from_the_nearest_Cu_site_A": 0.02, "Bader_charge_e": -0.15}, "emptiest_Cu_site_before_it_was_emptied": {"neighbours_A": {"Cu": [2.53, 2.53, 2.53, 2.53, 2.53, 2.53, 2.53, 2.53, 2.53, 2.53, 2.53, 2.53]}, "next_atom_beyond_those_A": 3.58, "Voronoi_volume_A3": 11.4}, "nearest_atom_to_that_site_now_A": 2.42, "Te_to_that_A": 4.36, "over_the_lowest_form_eV": {"r²SCAN": 0.55}}], "lowest_form_over_the_lowest_state_of_Te_here_eV": {"r²SCAN": 0.6, "PBEsol": 0.73, "RPBE": 0.54}, "main_hops": [{"hop": 1, "between_forms": ["A", "A"], "atoms_that_move_A": [["Te", 2.1]], "Te_at_the_top": {"neighbours_A": {"Cu": [2.46, 2.46, 2.46, 2.47, 2.82, 2.82, 2.82, 2.82]}, "next_atom_beyond_those_A": 3.35, "Voronoi_volume_A3": 15.9, "Bader_charge_e": -0.1}, "top_over_its_two_ends_eV": {"r²SCAN": [0.47, 0.47]}, "top_over_the_lowest_form_eV": {"r²SCAN": 0.47}}, {"hop": 2, "between_forms": ["A", "B"], "atoms_that_move_A": [["Cu", 2.41]], "Cu_at_the_top": {"neighbours_A": {"Cu": [2.33, 2.34, 2.35, 2.37]}, "next_atom_beyond_those_A": 2.67, "Voronoi_volume_A3": 14.6, "Bader_charge_e": 0.08}, "top_over_its_two_ends_eV": {"r²SCAN": [0.93, 0.39]}, "top_over_the_lowest_form_eV": {"r²SCAN": 0.93}}], "lowest_route_in_any_direction": {"hops_in_a_repeat": 7, "repeat_A": 2.53, "highest_hop": 2, "migration_barrier_eV": {"r²SCAN": 0.93, "PBEsol": 0.93, "RPBE": 0.79}}}, {"defect": "Te as an interstitial, or on a site beside an interstitial Cu atom", "not_calculated": "The learned potential put this defect's forms, and any routes that it found, over 1 eV above another's."}], "at_the_interface": [{"defect": "Te on a site", "searched": {"PET-MAD": {"starts": 44, "forms": 28}, "r²SCAN": {"forms": 5}}, "forms": [{"form": "A", "Te": {"height_A": -0.97, "neighbours_A": {"Cu": [2.55, 2.56, 2.66, 2.69, 2.7, 2.79, 2.81, 2.87, 2.92], "Ta": [2.72, 2.98, 3.09, 3.19]}, "next_atom_beyond_those_A": 3.51, "Voronoi_volume_A3": 14.8, "from_the_nearest_Cu_site_A": 0.1, "Bader_charge_e": -0.47}, "over_the_lowest_form_eV": {"r²SCAN": 0.0}}, {"form": "B", "Te": {"height_A": -0.97, "neighbours_A": {"Cu": [2.56, 2.58, 2.65, 2.66, 2.69, 2.79, 2.8, 2.89, 2.94], "Ta": [2.72, 2.96, 3.08, 3.21]}, "next_atom_beyond_those_A": 3.55, "Voronoi_volume_A3": 14.8, "from_the_nearest_Cu_site_A": 0.08, "Bader_charge_e": -0.47}, "over_the_lowest_form_eV": {"r²SCAN": 0.01}}], "lowest_form_over_the_lowest_state_of_Te_here_eV": {"r²SCAN": 0.07, "PBEsol": 0.0, "RPBE": 0.0}}, {"defect": "Te in place of Cu, with one Cu vacancy", "searched": {"PET-MAD": {"starts": 292, "forms": 255, "paths": 369}, "r²SCAN": {"forms": 19, "paths": 8, "further_tops_looked_at": 3}}, "forms": [{"form": "A", "Te": {"height_A": -0.98, "neighbours_A": {"Cu": [2.55, 2.57, 2.62, 2.74, 2.96, 3.03, 3.18], "Ta": [2.76, 2.8, 3.04]}, "next_atom_beyond_those_A": 3.22, "Voronoi_volume_A3": 16.9, "from_the_nearest_Cu_site_A": 0.57, "Bader_charge_e": -0.52}, "emptiest_Cu_site_before_it_was_emptied": {"height_A": -1.41, "neighbours_A": {"Cu": [2.41, 2.42, 2.43, 2.45, 2.46, 2.49, 2.5, 2.53, 2.62], "Ta": [2.53]}, "next_atom_beyond_those_A": 3.44, "Voronoi_volume_A3": 11.8}, "nearest_atom_to_that_site_now_A": 1.89, "Te_to_that_A": 1.89, "over_the_lowest_form_eV": {"r²SCAN": 0.0}}, {"form": "B", "Te": {"height_A": -0.95, "neighbours_A": {"Cu": [2.52, 2.56, 2.57, 2.96, 3.03, 3.05], "Ta": [2.75, 2.78, 3.05]}, "next_atom_beyond_those_A": 3.2, "Voronoi_volume_A3": 17.1, "from_the_nearest_Cu_site_A": 0.58, "Bader_charge_e": -0.52}, "emptiest_Cu_site_before_it_was_emptied": {"height_A": -1.41, "neighbours_A": {"Cu": [2.42, 2.44, 2.44, 2.45, 2.47, 2.48, 2.49, 2.5, 2.63], "Ta": [2.54]}, "next_atom_beyond_those_A": 3.35, "Voronoi_volume_A3": 11.9}, "nearest_atom_to_that_site_now_A": 1.96, "Te_to_that_A": 1.96, "over_the_lowest_form_eV": {"r²SCAN": 0.05}}, {"form": "C", "Te": {"height_A": -0.97, "neighbours_A": {"Cu": [2.54, 2.63, 2.63, 2.71, 2.94, 3.01, 3.18, 3.19], "Ta": [2.76, 2.8, 3.1, 3.14]}, "next_atom_beyond_those_A": 3.32, "Voronoi_volume_A3": 16.9, "from_the_nearest_Cu_site_A": 0.35, "Bader_charge_e": -0.53}, "emptiest_Cu_site_before_it_was_emptied": {"height_A": -1.23, "neighbours_A": {"Cu": [2.41, 2.45, 2.47, 2.48, 2.53, 2.53, 2.53, 2.54, 2.71], "Ta": [2.57]}, "next_atom_beyond_those_A": 3.13, "Voronoi_volume_A3": 12.4}, "nearest_atom_to_that_site_now_A": 2.02, "Te_to_that_A": 2.13, "over_the_lowest_form_eV": {"r²SCAN": 0.09}}, {"form": "D", "Te": {"height_A": -1.02, "neighbours_A": {"Cu": [2.52, 2.53, 2.59, 2.75, 2.86, 3.14], "Ta": [2.78, 2.82, 2.93]}, "next_atom_beyond_those_A": 3.18, "Voronoi_volume_A3": 16.7, "from_the_nearest_Cu_site_A": 0.86, "Bader_charge_e": -0.52}, "emptiest_Cu_site_before_it_was_emptied": {"height_A": -1.41, "neighbours_A": {"Cu": [2.42, 2.44, 2.44, 2.45, 2.47, 2.48, 2.49, 2.5, 2.63], "Ta": [2.54]}, "next_atom_beyond_those_A": 3.35, "Voronoi_volume_A3": 11.9}, "nearest_atom_to_that_site_now_A": 1.64, "Te_to_that_A": 1.64, "over_the_lowest_form_eV": {"r²SCAN": 0.11}}, {"form": "E", "Te": {"height_A": -0.98, "neighbours_A": {"Cu": [2.51, 2.62, 2.66, 2.7, 2.73, 2.73, 2.79, 2.82], "Ta": [2.68]}, "next_atom_beyond_those_A": 3.1, "Voronoi_volume_A3": 15.8, "from_the_nearest_Cu_site_A": 0.24, "Bader_charge_e": -0.46}, "emptiest_Cu_site_before_it_was_emptied": {"height_A": -1.2, "neighbours_A": {"Cu": [2.4, 2.41, 2.42, 2.48, 2.5, 2.59, 2.6, 2.63, 2.69], "Ta": [2.67, 2.81]}, "next_atom_beyond_those_A": 3.53, "Voronoi_volume_A3": 12.5}, "nearest_atom_to_that_site_now_A": 2.23, "Te_to_that_A": 2.5, "over_the_lowest_form_eV": {"r²SCAN": 0.88}}], "lowest_form_over_the_lowest_state_of_Te_here_eV": {"r²SCAN": 0.0, "PBEsol": 0.03, "RPBE": 0.0}, "main_hops": [{"hop": 1, "between_forms": ["one that isn't listed", "one that isn't listed"], "atoms_that_move_A": [["Te", 3.18], ["Cu", 2.45], ["Cu", 1.92], ["Cu", 1.04]], "Te_at_the_top": {"height_A": -1.18, "neighbours_A": {"Cu": [2.53, 2.54, 2.58, 2.58, 2.66, 2.99, 3.01, 3.01, 3.1], "Ta": [2.67, 3.13]}, "next_atom_beyond_those_A": 3.53, "Voronoi_volume_A3": 16.4, "Bader_charge_e": -0.35}, "top_over_the_lowest_form_eV": {"r²SCAN": 1.48}}, {"hop": 2, "between_forms": ["D", "E"], "atoms_that_move_A": [["Cu", 2.79], ["Te", 2.28]], "Te_at_the_top": {"height_A": -1.15, "neighbours_A": {"Cu": [2.51, 2.54, 2.55, 2.55, 2.66, 2.67, 2.71, 2.72], "Ta": [2.77, 2.82]}, "next_atom_beyond_those_A": 3.54, "Voronoi_volume_A3": 14.3, "Bader_charge_e": -0.42}, "top_over_its_two_ends_eV": {"r²SCAN": [1.47, 0.7]}, "top_over_the_lowest_form_eV": {"r²SCAN": 1.58}}], "lowest_route_along_[-101]": {"highest_hop": 2, "migration_barrier_eV": {"r²SCAN": 1.58, "PBEsol": 1.55, "RPBE": 1.3}}, "lowest_route_along_[1-21]": {"highest_hop": 2, "migration_barrier_eV": {"r²SCAN": 1.58, "PBEsol": 1.55, "RPBE": 1.3}}}, {"defect": "Te as an interstitial, or on a site beside an interstitial Cu atom", "not_calculated": "The learned potential put this defect's forms, and any routes that it found, over 1 eV above another's."}], "result": {"in the perfect crystal": {"carried_in_r²SCAN_by": "Te in place of Cu, with one Cu vacancy", "activation_energy_eV": {"r²SCAN": 1.54, "PBEsol": 1.66, "RPBE": 1.34}}, "along [-101]": {"carried_in_r²SCAN_by": "Te in place of Cu, with one Cu vacancy", "activation_energy_eV": {"r²SCAN": 1.58, "PBEsol": 1.58, "RPBE": 1.3}}, "along [1-21]": {"carried_in_r²SCAN_by": "Te in place of Cu, with one Cu vacancy", "activation_energy_eV": {"r²SCAN": 1.58, "PBEsol": 1.58, "RPBE": 1.3}}, "segregation_energy_eV_negative_if_bound": {"r²SCAN": -0.79, "PBEsol": -0.65, "RPBE": -0.72}, "easiest_top_over_the_lowest_state_in_the_perfect_crystal_eV": {"r²SCAN": 0.79, "PBEsol": 0.93, "RPBE": 0.58}, "easiest_direction_less_the_perfect_crystal_eV": {"r²SCAN": 0.04, "PBEsol": -0.08, "RPBE": -0.03}, "agreement": "In PBEsol the activation energy is lower along the interface. In r²SCAN and RPBE the difference is within 0.05 eV of zero. They span 0.12 eV, or 150% of the largest.", "with_the_segregation_energy_counted": {"about": "That difference plus the segregation energy is the change in the activation energy of the flux of Te, while it's dilute and in equilibrium with the perfect crystal. A strongly bound one soon fills its sites, and then gains less.", "easiest_direction_less_the_perfect_crystal_eV": {"r²SCAN": -0.75, "PBEsol": -0.73, "RPBE": -0.75}, "agreement": "The methods agree on the sign. In r²SCAN, PBEsol and RPBE that flux has a lower activation energy along the interface. They span 0.02 eV, or 3% of the largest."}, "log10_rates": {"about": "The common logarithm of (kT/h) exp(−E/kT), per second, with that activation energy as E. The prefactor is assumed, and entropies and correlation are left out, so it may be off by a few powers of ten.", "at_100_C": {"easiest direction": {"r²SCAN": -8.4, "PBEsol": -8.4, "RPBE": -4.7, "spread": 3.7}, "perfect crystal": {"r²SCAN": -7.9, "PBEsol": -9.5, "RPBE": -5.2, "spread": 4.3}}, "at_400_C": {"easiest direction": {"r²SCAN": 1.3, "PBEsol": 1.3, "RPBE": 3.4, "spread": 2.1}, "perfect crystal": {"r²SCAN": 1.6, "PBEsol": 0.7, "RPBE": 3.1, "spread": 2.4}}}}, "structures": {"of": "Te in place of Cu, with one Cu vacancy, at the interface, relaxed in r²SCAN", "cell_A": [[7.5846, 4.379, 0.0], [-2.5282, 8.7579, 0.0], [0.9129, 1.7468, 23.9855]], "interface_at_z_A": 11.99, "symbols": "Ta Ta Ta Ta Ta Ta Ta Ta Ta Ta Cu Cu Cu Cu Cu Cu Cu Cu Cu Cu Cu Cu Cu Cu Ta Ta Ta Ta Ta Ta Ta Ta Ta Ta Ta Ta Ta Ta Ta Ta Ta Ta Ta Ta Ta Ta Ta Ta Ta Ta Ta Ta Ta Ta Cu Cu Cu Cu Cu Cu Cu Cu Cu Cu Cu Cu Cu Cu Cu Cu Cu Cu Cu Cu Cu Cu Cu Cu Cu Cu Cu Cu Cu Cu Cu Cu Cu Cu Cu Cu Cu Cu Cu Cu Cu Cu Cu Cu Cu Cu Cu Cu Cu Cu Cu Cu Cu Cu Cu Cu Cu Cu Cu Cu Cu Cu Cu Cu Cu Cu Cu Cu Cu Cu Cu Cu Cu Cu Cu Cu Cu Cu Cu Cu Cu Cu Te", "lowest_form_A": [[3.62, 4.77, 20.0], [0.04, 10.9, 20.0], [2.33, 9.19, 20.1], [1.36, 6.51, 20.11], [0.34, 3.87, 20.05], [6.9, 5.65, 20.02], [3.34, 11.82, 20.03], [-0.98, 8.27, 20.04], [5.62, 10.02, 20.08], [4.63, 7.39, 20.05], [4.9, 8.84, 22.41], [6.29, 11.15, 22.4], [5.03, 13.2, 22.3], [6.22, 6.82, 22.32], [1.11, 6.77, 22.62], [0.08, 9.01, 22.3], [1.11, 2.26, 22.24], [7.39, 9.02, 22.46], [2.48, 8.84, 22.6], [1.38, 11.19, 22.22], [2.27, 4.45, 22.22], [3.82, 10.99, 22.42], [5.09, 4.63, 22.24], [3.55, 6.62, 22.31], [6.18, 7.79, 13.16], [5.14, 5.17, 13.08], [5.06, 12.19, 13.13], [3.98, 9.54, 13.22], [2.96, 6.92, 13.19], [1.88, 4.34, 13.15], [0.95, 1.7, 13.08], [1.5, 11.25, 13.03], [0.67, 8.6, 13.15], [-0.37, 6.02, 13.18], [0.28, 3.86, 15.44], [6.87, 5.62, 15.38], [-0.97, 8.24, 15.45], [5.59, 10.0, 15.49], [4.59, 7.36, 15.46], [3.58, 4.73, 15.41], [0.04, 10.86, 15.4], [3.31, 11.75, 15.39], [2.31, 9.12, 15.46], [1.31, 6.49, 15.48], [1.95, 4.32, 17.74], [0.94, 1.69, 17.71], [0.68, 8.7, 17.77], [-0.33, 6.06, 17.8], [6.24, 7.82, 17.77], [5.24, 5.19, 17.72], [1.69, 11.33, 17.72], [4.98, 12.21, 17.74], [3.96, 9.59, 17.79], [2.96, 6.96, 17.79], [5.35, 6.44, 0.51], [-0.99, 4.26, 0.6], [5.39, 10.86, 0.45], [6.63, 4.26, 0.39], [1.56, 4.24, 0.5], [0.28, 6.48, 0.61], [-0.93, 8.7, 0.37], [0.29, 2.07, 0.41], [2.84, 6.41, 0.56], [1.57, 8.67, 0.51], [2.85, 2.11, 0.34], [4.11, 8.62, 0.51], [2.85, 10.84, 0.42], [4.1, 4.27, 0.4], [6.67, 5.74, 2.5], [0.34, 3.55, 2.56], [-0.96, 5.74, 2.61], [5.41, 12.33, 2.48], [2.89, 3.56, 2.5], [1.59, 5.73, 2.6], [0.32, 7.96, 2.57], [1.63, 1.39, 2.46], [4.13, 5.73, 2.56], [2.85, 7.93, 2.57], [1.61, 10.14, 2.51], [5.37, 7.92, 2.6], [4.13, 10.13, 2.53], [5.41, 3.56, 2.48], [1.6, 7.22, 4.64], [2.89, 9.41, 4.62], [4.18, 2.85, 4.57], [2.89, 5.04, 4.61], [5.4, 9.4, 4.66], [4.17, 11.6, 4.56], [5.44, 5.04, 4.57], [4.13, 7.22, 4.63], [-0.92, 7.22, 4.63], [0.39, 0.66, 4.54], [6.68, 7.22, 4.6], [0.38, 9.43, 4.6], [1.66, 2.86, 4.56], [0.35, 5.03, 4.64], [2.89, 6.52, 6.69], [4.16, 8.67, 6.74], [2.93, 10.87, 6.66], [4.19, 4.34, 6.62], [6.7, 8.68, 6.71], [5.43, 10.86, 6.71], [6.75, 4.32, 6.58], [5.44, 6.52, 6.64], [0.38, 6.5, 6.73], [-0.86, 8.7, 6.65], [0.43, 2.15, 6.58], [1.65, 8.69, 6.7], [2.95, 2.14, 6.66], [1.66, 4.33, 6.65], [4.18, 5.84, 8.68], [5.49, 7.99, 8.82], [4.19, 10.12, 8.8], [2.95, 12.42, 8.59], [0.47, 3.61, 8.7], [-0.84, 5.79, 8.82], [5.49, 12.35, 8.68], [6.8, 5.83, 8.57], [1.69, 5.76, 8.79], [0.42, 7.98, 8.79], [1.68, 1.43, 8.69], [2.92, 7.95, 8.85], [1.66, 10.17, 8.75], [2.98, 3.62, 8.72], [5.56, 5.29, 10.54], [6.94, 7.2, 10.76], [5.55, 9.5, 11.0], [1.86, 2.93, 10.81], [0.45, 4.94, 10.85], [-0.86, 7.32, 10.88], [5.44, 13.78, 10.72], [3.14, 5.09, 10.92], [1.55, 7.05, 10.94], [0.29, 9.53, 10.78], [4.36, 7.34, 11.0], [2.63, 9.12, 11.02], [3.42, 11.54, 11.01]], "top_of_the_easiest_route_A": [[3.62, 4.77, 20.0], [0.04, 10.9, 20.0], [2.33, 9.19, 20.1], [1.36, 6.51, 20.11], [0.34, 3.87, 20.05], [6.9, 5.65, 20.02], [3.34, 11.82, 20.03], [-0.98, 8.27, 20.04], [5.62, 10.02, 20.08], [4.63, 7.39, 20.05], [4.9, 8.84, 22.41], [6.29, 11.15, 22.4], [5.03, 13.2, 22.3], [6.22, 6.82, 22.32], [1.11, 6.77, 22.62], [0.08, 9.01, 22.3], [1.11, 2.26, 22.24], [7.39, 9.02, 22.46], [2.48, 8.84, 22.6], [1.38, 11.19, 22.22], [2.27, 4.45, 22.22], [3.82, 10.99, 22.42], [5.09, 4.63, 22.24], [3.55, 6.62, 22.31], [6.19, 8.01, 13.16], [5.22, 5.38, 13.1], [4.97, 12.25, 13.2], [3.92, 9.7, 13.2], [2.96, 7.08, 13.22], [1.93, 4.48, 13.15], [0.85, 1.9, 13.22], [1.66, 11.48, 13.07], [0.72, 8.79, 13.07], [-0.3, 6.18, 13.19], [0.3, 3.99, 15.46], [6.86, 5.74, 15.43], [-0.96, 8.35, 15.42], [5.59, 10.11, 15.48], [4.58, 7.48, 15.48], [3.59, 4.86, 15.42], [0.04, 10.99, 15.41], [3.32, 11.86, 15.43], [2.3, 9.23, 15.45], [1.32, 6.61, 15.49], [1.96, 4.38, 17.76], [0.94, 1.75, 17.73], [0.68, 8.75, 17.76], [-0.32, 6.11, 17.8], [6.24, 7.87, 17.77], [5.24, 5.25, 17.73], [1.69, 11.38, 17.73], [4.99, 12.25, 17.75], [3.96, 9.63, 17.8], [2.96, 7.01, 17.8], [5.34, 6.38, 0.51], [-1.0, 4.19, 0.59], [5.38, 10.8, 0.45], [6.62, 4.2, 0.39], [1.54, 4.16, 0.48], [0.28, 6.42, 0.6], [-0.94, 8.63, 0.37], [0.27, 2.0, 0.4], [2.83, 6.33, 0.54], [1.56, 8.61, 0.5], [2.84, 2.05, 0.33], [4.11, 8.56, 0.5], [2.84, 10.78, 0.41], [4.09, 4.21, 0.4], [6.65, 5.62, 2.5], [0.31, 3.41, 2.54], [-0.97, 5.62, 2.59], [5.4, 12.22, 2.47], [2.86, 3.44, 2.49], [1.57, 5.6, 2.57], [0.31, 7.84, 2.55], [1.6, 1.27, 2.45], [4.11, 5.61, 2.56], [2.83, 7.8, 2.55], [1.59, 10.04, 2.49], [5.34, 7.8, 2.6], [4.11, 10.01, 2.51], [5.4, 3.45, 2.48], [1.59, 7.02, 4.59], [2.87, 9.24, 4.57], [4.15, 2.7, 4.54], [2.85, 4.86, 4.61], [5.36, 9.23, 4.64], [4.16, 11.44, 4.54], [5.41, 4.87, 4.58], [4.1, 7.04, 4.65], [-0.93, 7.04, 4.59], [0.36, 0.49, 4.53], [6.64, 7.04, 4.6], [0.35, 9.26, 4.54], [1.61, 2.68, 4.56], [0.31, 4.83, 4.61], [2.85, 6.27, 6.74], [4.11, 8.47, 6.74], [2.92, 10.68, 6.57], [4.15, 4.13, 6.63], [6.65, 8.44, 6.68], [5.41, 10.64, 6.67], [6.7, 4.11, 6.61], [5.39, 6.3, 6.68], [0.34, 6.22, 6.64], [-0.89, 8.47, 6.59], [0.36, 1.91, 6.62], [1.62, 8.44, 6.58], [2.91, 1.93, 6.57], [1.61, 4.08, 6.67], [4.21, 5.55, 8.8], [5.42, 7.75, 8.8], [4.13, 9.93, 8.83], [2.89, 12.09, 8.61], [0.38, 3.33, 8.74], [-0.9, 5.48, 8.75], [5.42, 12.06, 8.64], [6.66, 5.53, 8.67], [1.66, 5.46, 8.87], [0.41, 7.6, 8.59], [1.71, 1.19, 8.57], [2.89, 7.67, 8.85], [1.69, 9.84, 8.51], [2.92, 3.37, 8.68], [6.69, 6.91, 10.82], [5.38, 9.34, 10.92], [3.28, 12.58, 11.01], [1.85, 2.8, 10.89], [0.28, 4.67, 10.94], [-0.82, 6.93, 10.73], [3.41, 4.78, 10.99], [1.64, 6.77, 11.0], [0.52, 9.02, 10.48], [4.31, 7.08, 10.95], [2.83, 9.06, 10.95], [1.63, 11.1, 10.51], [5.59, 13.56, 10.84]]}, "run_times": ["search for forms and paths on the learned potential PET-MAD, 15 runs (107 to 138 atoms): 3 to 4,133 s each on 8 vCPUs (AMD EPYC, Intel Xeon).", "search for forms and paths on the learned potential PET-MAD, 2 runs (137 to 139 atoms): 4,929 to 9,325 s each on 16 vCPUs (AMD EPYC).", "force constants on the learned potential PET-MAD, from which DFT's optimiser starts, 10 runs (137 to 138 atoms): 66 to 277 s each on 8 vCPUs (AMD EPYC, Intel Xeon).", "r²SCAN relaxations of forms, paths and saddles in the DFT code, 12 runs (137 to 138 atoms): 12 to 462 s each on one H100.", "r²SCAN single point, with a search for lower electronic states, in the DFT code, 14 runs (107 to 138 atoms): 34 to 82 s each on one H100.", "PBEsol stresses of the perfect crystal, for its lattice, in the DFT code (1 atoms): 4 s on 16 vCPUs (AMD EPYC).", "PBEsol single point, with a search for lower electronic states, in the DFT code, 5 runs (137 to 138 atoms): 27 to 32 s each on one H100.", "RPBE stresses of the perfect crystal, for its lattice, in the DFT code (1 atoms): 5 s on 16 vCPUs (AMD EPYC).", "RPBE single point, with a search for lower electronic states, in the DFT code, 5 runs (137 to 138 atoms): 29 to 37 s each on one H100.", "r²SCAN single point, with a search for lower electronic states, in the DFT code (138 atoms): 64 s on one H200.", "PBEsol single point, with a search for lower electronic states, in the DFT code (138 atoms): 25 s on one H200.", "RPBE single point, with a search for lower electronic states, in the DFT code (138 atoms): 27 s on one H200.", "r²SCAN relaxations of forms, paths and saddles in the DFT code, 5 runs (107 to 108 atoms): 232 to 726 s each on 8 vCPUs (AMD EPYC 9755).", "PBEsol single point, with a search for lower electronic states, in the DFT code, 4 runs (107 to 108 atoms): 311 to 730 s each on 8 vCPUs (AMD EPYC, AMD EPYC 9755).", "RPBE single point, with a search for lower electronic states, in the DFT code, 4 runs (107 to 108 atoms): 339 to 771 s each on 8 vCPUs (AMD EPYC, AMD EPYC 9755).", "r²SCAN single point, with a search for lower electronic states, in the DFT code (108 atoms): 371 s on 16 vCPUs (AMD EPYC)."]}